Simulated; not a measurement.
{"material": "amorphous Hf₀.₈Ti₀.₂O₁.₇₁N₀.₁₉ on GaN", "family": "amorphous insulators on GaN and silicon carbide", "design": {"channel": "GaN", "host": "Hf", "guest": "Ti", "share": 0.2, "nitrogen": 0.1}, "what": "one periodic stack of amorphous Hf₀.₈Ti₀.₂O₁.₇₁N₀.₁₉ and GaN(0001), with two interfaces", "formula": "Ga120Hf29Ti7H18N128O69", "method": "Quenched from the melt with the learned potential PET-MAD, and partly relaxed in r²SCAN with the channel's inner planes held. The barriers use this stack's line-up, HSE06 edges for the channel, and dielectric-dependent PBE0 edges for the vibrating glass. The channel is two mirrored halves, whose backs are capped with hydrogen and face each other across a gap.", "check_against_measurements": {"summary": "Barriers for holes were compared with 18 photoemission values from three groups, mostly of simple oxides on GaN. A change of insulator within one group's values was 0.63 eV off, against 1.03 eV for predicting no change, but among the metal oxides alone it was hardly better than predicting no change. Barriers for electrons failed the same check (1.6 eV off, no better than no change), and oxynitrides, the interface's own dipole and the other properties are unchecked.", "properties": {"barrier for holes": {"bar": "missed, with an error in a change of 0.63 eV, where 0.5 was allowed and predicting no change gives 1.03", "least_change_taken_as_resolved": "0.65 eV"}}, "failed": {"barrier for electrons": "an error in a change of 1.63 eV, against a bar of 0.50 and 1.60 for predicting no change"}}, "known_limit": "Against 12 measured cases on GaN and SiC, ten of this method's conduction edges were within about 0.8 eV, as often high as low. MgO's was about 3 eV too low, and that of an oxide of Al and Ti 1.5 eV too high. So a change in the barrier for electrons between insulators was no better than predicting none.", "caveats": ["By our own rule, a cell is partly crystallised if its cations' strongest Bragg peak is over half a perfect crystal's. Glassy ones have 0.15 to 0.4 of it, and some lie between.", "The hybrid's gaps of these glasses can miss those of real films by about 2 eV either way. Silica's is 9.9 eV against a measured 8.9 (Afanas'ev and Stesmans, 2000), and MgO's barriers on GaN are 2.3 eV for holes and 0.1 for electrons, against a measured 1.2 and 2.8 (Supardan and colleagues, 2019)."], "against_photoemission": "This very pair wasn't compared. In the check's HfO₂ on GaN, the barrier for holes is 0.31 eV above the median of 2 series of measurements (whose values span 1.3 eV). Nitrogen moves the valence edge, and this design may miss by another amount.", "quench_ps": 13.8, "partly_crystallised": false, "strongest_bragg_peak_of_the_cations": 0.419, "barriers_ev": {"electrons": 1.214, "holes": 0.337}, "r2scan_gap_at_one_k_point_ev": 2.15, "largest_force_left_ev_angstrom": 0.06, "structure_from_learned_potential": {"lattice_angstrom": [[9.567, 5.524, 0.0], [-9.567, 5.524, 0.0], [0.0, 0.0, 44.211]], "sites_fractional": [["Ga", 0.0018, 0.5012, 0.6354], ["Ga", 0.1648, 0.8333, 0.6348], ["Ga", 0.9982, 0.0002, 0.6327], ["Ga", 0.1663, 0.3374, 0.6351], ["Ga", 0.3329, 0.6695, 0.6354], ["Ga", 0.3338, 0.1676, 0.6267], ["Ga", 0.5031, 0.5068, 0.6353], ["Ga", 0.671, 0.8389, 0.6339], ["Ga", 0.4987, 0.0019, 0.6354], ["Ga", 0.6692, 0.336, 0.6357], ["Ga", 0.8349, 0.6666, 0.6347], ["Ga", 0.834, 0.1695, 0.6327], ["N", 0.1675, 0.6674, 0.6198], ["N", 0.3313, 0.9999, 0.6191], ["N", 0.1672, 0.17, 0.6202], ["N", 0.3358, 0.5032, 0.6207], ["N", 0.5015, 0.8357, 0.6207], ["N", 0.5017, 0.3372, 0.621], ["N", 0.6705, 0.6714, 0.6201], ["N", 0.8333, 0.0034, 0.6186], ["N", 0.6646, 0.1681, 0.6205], ["N", 0.8342, 0.4995, 0.6199], ["N", 0.9993, 0.8346, 0.6198], ["N", 0.9999, 0.335, 0.6195], ["Ga", 0.1667, 0.6661, 0.5761], ["Ga", 0.3329, 0.9978, 0.5749], ["Ga", 0.1651, 0.1674, 0.575], ["Ga", 0.3339, 0.501, 0.5764], ["Ga", 0.5, 0.8333, 0.5763], ["Ga", 0.5026, 0.336, 0.5754], ["Ga", 0.6678, 0.6677, 0.576], ["Ga", 0.8325, 0.0001, 0.5751], ["Ga", 0.6661, 0.1668, 0.5762], ["Ga", 0.8341, 0.5, 0.5761], ["Ga", 0.9998, 0.8328, 0.5758], ["Ga", 1.0, 0.3342, 0.5758], ["N", 0.0, 0.5, 0.5614], ["N", 0.1667, 0.8333, 0.5614], ["N", 0.0, 0.0, 0.5614], ["N", 0.1667, 0.3333, 0.5614], ["N", 0.3333, 0.6667, 0.5614], ["N", 0.3333, 0.1667, 0.5614], ["N", 0.5, 0.5, 0.5614], ["N", 0.6667, 0.8333, 0.5614], ["N", 0.5, 0.0, 0.5614], ["N", 0.6667, 0.3333, 0.5614], ["N", 0.8333, 0.6667, 0.5614], ["N", 0.8333, 0.1667, 0.5614], ["Ga", 0.0, 0.5, 0.5171], ["Ga", 0.1667, 0.8333, 0.5171], ["Ga", 0.0, 0.0, 0.5171], ["Ga", 0.1667, 0.3333, 0.5171], ["Ga", 0.3333, 0.6667, 0.5171], ["Ga", 0.3333, 0.1667, 0.5171], ["Ga", 0.5, 0.5, 0.5171], ["Ga", 0.6667, 0.8333, 0.5171], ["Ga", 0.5, 0.0, 0.5171], ["Ga", 0.6667, 0.3333, 0.5171], ["Ga", 0.8333, 0.6667, 0.5171], ["Ga", 0.8333, 0.1667, 0.5171], ["N", 0.1667, 0.6667, 0.5027], ["N", 0.3333, 1.0, 0.5027], ["N", 0.1667, 0.1667, 0.5027], ["N", 0.3333, 0.5, 0.5027], ["N", 0.5, 0.8333, 0.5027], ["N", 0.5, 0.3333, 0.5027], ["N", 0.6667, 0.6667, 0.5027], ["N", 0.8333, 1.0, 0.5027], ["N", 0.6667, 0.1667, 0.5027], ["N", 0.8333, 0.5, 0.5027], ["N", 0.0, 0.8333, 0.5027], ["N", 1.0, 0.3333, 0.5027], ["Ga", 0.1667, 0.6667, 0.4584], ["Ga", 0.3333, 1.0, 0.4584], ["Ga", 0.1667, 0.1667, 0.4584], ["Ga", 0.3333, 0.5, 0.4584], ["Ga", 0.5, 0.8333, 0.4584], ["Ga", 0.5, 0.3333, 0.4584], ["Ga", 0.6667, 0.6667, 0.4584], ["Ga", 0.8333, 1.0, 0.4584], ["Ga", 0.6667, 0.1667, 0.4584], ["Ga", 0.8333, 0.5, 0.4584], ["Ga", 0.0, 0.8333, 0.4584], ["Ga", 1.0, 0.3333, 0.4584], ["N", 0.0, 0.5, 0.4439], ["N", 0.1667, 0.8333, 0.4439], ["N", 0.0, 0.0, 0.4439], ["N", 0.1667, 0.3333, 0.4439], ["N", 0.3333, 0.6667, 0.4439], ["N", 0.3333, 0.1667, 0.4439], ["N", 0.5, 0.5, 0.4439], ["N", 0.6667, 0.8333, 0.4439], ["N", 0.5, 0.0, 0.4439], ["N", 0.6667, 0.3333, 0.4439], ["N", 0.8333, 0.6667, 0.4439], ["N", 0.8333, 0.1667, 0.4439], ["Ga", 0.0, 0.5, 0.3996], ["Ga", 0.1667, 0.8333, 0.3996], ["Ga", 0.0, 0.0, 0.3996], ["Ga", 0.1667, 0.3333, 0.3996], ["Ga", 0.3333, 0.6667, 0.3996], ["Ga", 0.3333, 0.1667, 0.3996], ["Ga", 0.5, 0.5, 0.3996], ["Ga", 0.6667, 0.8333, 0.3996], ["Ga", 0.5, 0.0, 0.3996], ["Ga", 0.6667, 0.3333, 0.3996], ["Ga", 0.8333, 0.6667, 0.3996], ["Ga", 0.8333, 0.1667, 0.3996], ["N", 0.1667, 0.6667, 0.3852], ["N", 0.3333, 1.0, 0.3852], ["N", 0.1667, 0.1667, 0.3852], ["N", 0.3333, 0.5, 0.3852], ["N", 0.5, 0.8333, 0.3852], ["N", 0.5, 0.3333, 0.3852], ["N", 0.6667, 0.6667, 0.3852], ["N", 0.8333, 1.0, 0.3852], ["N", 0.6667, 0.1667, 0.3852], ["N", 0.8333, 0.5, 0.3852], ["N", 0.0, 0.8333, 0.3852], ["N", 1.0, 0.3333, 0.3852], ["H", 0.3333, 1.0, 0.3621], ["H", 0.1667, 0.1667, 0.3621], ["H", 0.3333, 0.5, 0.3621], ["H", 0.5, 0.8333, 0.3621], ["H", 0.6667, 0.6667, 0.3621], ["H", 0.6667, 0.1667, 0.3621], ["H", 0.8333, 0.5, 0.3621], ["H", 0.0, 0.8333, 0.3621], ["H", 1.0, 0.3333, 0.3621], ["Ga", 0.0005, 0.5016, 0.0022], ["Ga", 0.1732, 0.8371, 0.9981], ["Ga", 0.0028, 0.9994, 0.9988], ["Ga", 0.1638, 0.3292, 0.0011], ["Ga", 0.3355, 0.6673, 0.9995], ["Ga", 0.3355, 0.1685, 0.0003], ["Ga", 0.5018, 0.4975, 0.0002], ["Ga", 0.6669, 0.8294, 0.9995], ["Ga", 0.4967, 0.9963, 1.0], ["Ga", 0.6667, 0.3291, 0.0024], ["Ga", 0.833, 0.6642, 0.0009], ["Ga", 0.8338, 0.1643, 0.0017], ["N", 0.1712, 0.6698, 0.0145], ["N", 0.3352, 0.0013, 0.0147], ["N", 0.1659, 0.1652, 0.0148], ["N", 0.3334, 0.4983, 0.0133], ["N", 0.5009, 0.8311, 0.0143], ["N", 0.5004, 0.3331, 0.0153], ["N", 0.6673, 0.6653, 0.0146], ["N", 0.8345, 0.9957, 0.014], ["N", 0.6652, 0.1605, 0.0148], ["N", 0.8336, 0.4991, 0.0157], ["N", 0.0022, 0.8327, 0.0133], ["N", 0.9983, 0.3327, 0.0152], ["Ga", 0.168, 0.6681, 0.0586], ["Ga", 0.3335, 0.0, 0.0586], ["Ga", 0.1664, 0.1661, 0.0588], ["Ga", 0.3336, 0.5001, 0.0583], ["Ga", 0.5002, 0.8331, 0.0585], ["Ga", 0.4995, 0.3332, 0.0591], ["Ga", 0.6669, 0.6667, 0.0588], ["Ga", 0.8337, 0.9988, 0.0585], ["Ga", 0.6661, 0.1653, 0.059], ["Ga", 0.8335, 0.5002, 0.0594], ["Ga", 0.0009, 0.8337, 0.0581], ["Ga", 0.9998, 0.3333, 0.0593], ["N", 0.0, 0.5, 0.0732], ["N", 0.1667, 0.8333, 0.0732], ["N", 0.0, 0.0, 0.0732], ["N", 0.1667, 0.3333, 0.0732], ["N", 0.3333, 0.6667, 0.0732], ["N", 0.3333, 0.1667, 0.0732], ["N", 0.5, 0.5, 0.0732], ["N", 0.6667, 0.8333, 0.0732], ["N", 0.5, 0.0, 0.0732], ["N", 0.6667, 0.3333, 0.0732], ["N", 0.8333, 0.6667, 0.0732], ["N", 0.8333, 0.1667, 0.0732], ["Ga", 0.0, 0.5, 0.1175], ["Ga", 0.1667, 0.8333, 0.1175], ["Ga", 0.0, 0.0, 0.1175], ["Ga", 0.1667, 0.3333, 0.1175], ["Ga", 0.3333, 0.6667, 0.1175], ["Ga", 0.3333, 0.1667, 0.1175], ["Ga", 0.5, 0.5, 0.1175], ["Ga", 0.6667, 0.8333, 0.1175], ["Ga", 0.5, 0.0, 0.1175], ["Ga", 0.6667, 0.3333, 0.1175], ["Ga", 0.8333, 0.6667, 0.1175], ["Ga", 0.8333, 0.1667, 0.1175], ["N", 0.1667, 0.6667, 0.132], ["N", 0.3333, 1.0, 0.132], ["N", 0.1667, 0.1667, 0.132], ["N", 0.3333, 0.5, 0.132], ["N", 0.5, 0.8333, 0.132], ["N", 0.5, 0.3333, 0.132], ["N", 0.6667, 0.6667, 0.132], ["N", 0.8333, 1.0, 0.132], ["N", 0.6667, 0.1667, 0.132], ["N", 0.8333, 0.5, 0.132], ["N", 0.0, 0.8333, 0.132], ["N", 1.0, 0.3333, 0.132], ["Ga", 0.1667, 0.6667, 0.1762], ["Ga", 0.3333, 1.0, 0.1762], ["Ga", 0.1667, 0.1667, 0.1762], ["Ga", 0.3333, 0.5, 0.1762], ["Ga", 0.5, 0.8333, 0.1762], ["Ga", 0.5, 0.3333, 0.1762], ["Ga", 0.6667, 0.6667, 0.1762], ["Ga", 0.8333, 1.0, 0.1762], ["Ga", 0.6667, 0.1667, 0.1762], ["Ga", 0.8333, 0.5, 0.1762], ["Ga", 0.0, 0.8333, 0.1762], ["Ga", 1.0, 0.3333, 0.1762], ["N", 0.0, 0.5, 0.1907], ["N", 0.1667, 0.8333, 0.1907], ["N", 0.0, 0.0, 0.1907], ["N", 0.1667, 0.3333, 0.1907], ["N", 0.3333, 0.6667, 0.1907], ["N", 0.3333, 0.1667, 0.1907], ["N", 0.5, 0.5, 0.1907], ["N", 0.6667, 0.8333, 0.1907], ["N", 0.5, 0.0, 0.1907], ["N", 0.6667, 0.3333, 0.1907], ["N", 0.8333, 0.6667, 0.1907], ["N", 0.8333, 0.1667, 0.1907], ["Ga", 0.0, 0.5, 0.235], ["Ga", 0.1667, 0.8333, 0.235], ["Ga", 0.0, 0.0, 0.235], ["Ga", 0.1667, 0.3333, 0.235], ["Ga", 0.3333, 0.6667, 0.235], ["Ga", 0.3333, 0.1667, 0.235], ["Ga", 0.5, 0.5, 0.235], ["Ga", 0.6667, 0.8333, 0.235], ["Ga", 0.5, 0.0, 0.235], ["Ga", 0.6667, 0.3333, 0.235], ["Ga", 0.8333, 0.6667, 0.235], ["Ga", 0.8333, 0.1667, 0.235], ["N", 0.1667, 0.6667, 0.2495], ["N", 0.3333, 1.0, 0.2495], ["N", 0.1667, 0.1667, 0.2495], ["N", 0.3333, 0.5, 0.2495], ["N", 0.5, 0.8333, 0.2495], ["N", 0.5, 0.3333, 0.2495], ["N", 0.6667, 0.6667, 0.2495], ["N", 0.8333, 1.0, 0.2495], ["N", 0.6667, 0.1667, 0.2495], ["N", 0.8333, 0.5, 0.2495], ["N", 0.0, 0.8333, 0.2495], ["N", 1.0, 0.3333, 0.2495], ["H", 0.3333, 1.0, 0.2725], ["H", 0.1667, 0.1667, 0.2725], ["H", 0.3333, 0.5, 0.2725], ["H", 0.5, 0.8333, 0.2725], ["H", 0.6667, 0.6667, 0.2725], ["H", 0.6667, 0.1667, 0.2725], ["H", 0.8333, 0.5, 0.2725], ["H", 0.0, 0.8333, 0.2725], ["H", 1.0, 0.3333, 0.2725], ["N", 0.8223, 0.2386, 0.8446], ["O", 0.821, 0.4731, 0.7271], ["O", 0.0071, 0.5018, 0.6773], ["O", 0.5597, 0.3244, 0.9016], ["O", 0.6652, 0.3265, 0.9616], ["O", 0.7666, 0.4193, 0.7916], ["Hf", 0.5948, 0.7122, 0.8055], ["O", 0.3773, 0.3695, 0.857], ["O", 0.4229, 0.8721, 0.7866], ["O", 0.3837, 0.6476, 0.8289], ["O", 0.1496, 0.1656, 0.9043], ["O", 0.2262, 0.8296, 0.8228], ["Hf", 0.5114, 0.6525, 0.9292], ["O", 0.9557, 0.3512, 0.7288], ["O", 0.5991, 0.1558, 0.731], ["Hf", 0.9411, 0.4837, 0.7656], ["Ti", 0.5983, 0.9687, 0.761], ["O", 0.1676, 0.589, 0.7806], ["Hf", 0.2494, 0.4927, 0.8035], ["Hf", 0.3597, 0.3949, 0.7487], ["O", 0.6877, 0.8597, 0.6772], ["O", 0.6635, 0.8659, 0.7739], ["O", 0.1538, 0.6548, 0.9119], ["Hf", 0.6692, 0.4639, 0.9355], ["O", 0.2873, 0.3226, 0.7925], ["Hf", 0.5269, 0.6991, 0.7038], ["O", 0.1579, 0.3525, 0.6754], ["Ti", 0.5199, 0.1476, 0.8858], ["Hf", 0.3315, 0.8511, 0.7023], ["N", 0.6641, 0.1344, 0.9008], ["N", 0.1822, 0.8507, 0.9551], ["O", 0.1298, 0.3236, 0.9595], ["O", 0.9013, 0.0448, 0.8426], ["Hf", 0.591, 0.4612, 0.8651], ["O", 0.6715, 0.3405, 0.6777], ["Hf", 0.3361, 0.2224, 0.8232], ["O", 0.0208, 0.5278, 0.9606], ["O", 0.8307, 0.1387, 0.9596], ["Hf", 0.7302, 0.0381, 0.8646], ["N", 0.2916, 0.9461, 0.7397], ["O", 0.513, 0.2509, 0.8473], ["O", 0.7842, 0.0916, 0.7317], ["Hf", 0.1521, 0.4723, 0.7063], ["O", 0.7649, 0.4557, 0.8502], ["Hf", 0.1958, 0.0308, 0.932], ["O", 0.4576, 0.1868, 0.7926], ["Hf", 0.3366, 0.8377, 0.9234], ["O", 0.2741, 0.1826, 0.7363], ["Ti", 0.9614, 0.2211, 0.8209], ["O", 0.65, 0.8192, 0.9572], ["Hf", 0.2039, 0.3424, 0.8798], ["O", 0.9576, 0.7678, 0.8408], ["O", 0.3221, 0.8274, 0.8747], ["O", 0.9827, 0.7811, 0.7262], ["Ti", 0.0129, 0.6769, 0.698], ["O", 0.8293, 0.6455, 0.9584], ["O", 0.6555, 0.6621, 0.7269], ["Hf", 0.4191, 0.8491, 0.8338], ["O", 0.9641, 0.3238, 0.786], ["O", 0.8498, 0.5096, 0.9096], ["Hf", 0.6615, 0.0013, 0.935], ["O", 0.8197, 0.0161, 0.905], ["O", 0.6709, 0.116, 0.7884], ["O", 0.8404, 0.6402, 0.6759], ["O", 0.5273, 0.5129, 0.958], ["O", 0.5386, 0.538, 0.676], ["Hf", 0.9835, 0.9451, 0.8159], ["Hf", 0.1528, 0.4905, 0.9351], ["O", 0.0222, 0.0186, 0.9558], ["O", 0.4967, 0.8445, 0.7259], ["O", 0.9812, 0.0567, 0.7285], ["O", 0.3611, 0.03, 0.9084], ["O", 0.1697, 0.0627, 0.8378], ["O", 0.9794, 0.104, 0.7881], ["O", 0.5139, 0.8257, 0.91], ["Hf", 0.4377, 0.1575, 0.7482], ["O", 0.3238, 0.1684, 0.9595], ["Hf", 0.987, 0.1576, 0.9303], ["O", 0.5253, 0.3722, 0.7353], ["Hf", 0.004, 0.6847, 0.9349], ["N", 0.1558, 0.8169, 0.6767], ["O", 0.5476, 0.0497, 0.8482], ["Hf", 0.8983, 0.4057, 0.8768], ["N", 0.982, 0.6653, 0.7859], ["Ti", 0.9681, 0.1945, 0.7528], ["O", 0.4383, 0.569, 0.7784], ["O", 0.6219, 0.5603, 0.8254], ["Hf", 0.1168, 0.7608, 0.8634], ["Hf", 0.7677, 0.2686, 0.7067], ["O", 0.0634, 0.8338, 0.9015], ["O", 0.3405, 0.6803, 0.6778], ["Hf", 0.1083, 0.976, 0.7377], ["Ti", 0.84, 0.6209, 0.8123], ["O", 0.4883, 0.9681, 0.9577], ["O", 0.3385, 0.6595, 0.9556], ["N", 0.0272, 0.34, 0.9031], ["N", 0.1275, 0.3497, 0.8379], ["O", 0.8059, 0.7692, 0.7992], ["O", 0.6184, 0.592, 0.901], ["O", 0.824, 0.1603, 0.6754], ["O", 0.321, 0.5075, 0.9076], ["O", 0.0444, 0.5634, 0.8556], ["Hf", 0.678, 0.517, 0.7058], ["Hf", 0.2015, 0.7952, 0.7773], ["O", 0.1434, 0.6526, 0.7253], ["O", 0.6178, 0.8599, 0.8388], ["O", 0.9768, 0.0141, 0.6732], ["O", 0.4653, 0.9971, 0.6754], ["Ti", 0.8458, 0.0181, 0.6954], ["Hf", 0.6623, 0.2469, 0.8175], ["O", 0.1513, 0.3362, 0.7434], ["O", 0.3542, 0.5329, 0.7204], ["O", 0.1109, 0.9443, 0.7812]]}, "structure_after_r2scan": {"lattice_angstrom": [[9.567, 5.524, 0.0], [-9.567, 5.524, 0.0], [0.0, 0.0, 44.211]], "sites_fractional": [["Ga", 0.0015, 0.5007, 0.6355], ["Ga", 0.1647, 0.833, 0.6352], ["Ga", 0.9981, 0.9997, 0.6334], ["Ga", 0.1663, 0.3373, 0.6356], ["Ga", 0.333, 0.6691, 0.6354], ["Ga", 0.3336, 0.1671, 0.6274], ["Ga", 0.5026, 0.5057, 0.6353], ["Ga", 0.6704, 0.8382, 0.6342], ["Ga", 0.4985, 0.0011, 0.6353], ["Ga", 0.669, 0.3348, 0.6357], ["Ga", 0.8345, 0.6656, 0.635], ["Ga", 0.834, 0.1688, 0.6329], ["N", 0.1674, 0.6672, 0.6198], ["N", 0.3313, 0.9997, 0.6191], ["N", 0.1668, 0.1695, 0.6205], ["N", 0.3354, 0.5026, 0.6207], ["N", 0.5017, 0.8353, 0.6206], ["N", 0.5017, 0.3366, 0.6209], ["N", 0.6705, 0.671, 0.6203], ["N", 0.8334, 0.0028, 0.6188], ["N", 0.665, 0.1676, 0.6204], ["N", 0.834, 0.4991, 0.62], ["N", 0.9987, 0.834, 0.62], ["N", 1.0, 0.3347, 0.6197], ["Ga", 0.1667, 0.6662, 0.5763], ["Ga", 0.3329, 0.9979, 0.5751], ["Ga", 0.165, 0.1674, 0.5754], ["Ga", 0.3337, 0.5009, 0.5766], ["Ga", 0.5001, 0.8332, 0.5764], ["Ga", 0.5024, 0.3358, 0.5756], ["Ga", 0.668, 0.6679, 0.5762], ["Ga", 0.8326, 0.0001, 0.5754], ["Ga", 0.6662, 0.1668, 0.5763], ["Ga", 0.8341, 0.5001, 0.5763], ["Ga", 0.9996, 0.8327, 0.5761], ["Ga", 0.0, 0.3342, 0.576], ["N", 0.0, 0.5, 0.5614], ["N", 0.1667, 0.8333, 0.5614], ["N", 0.0, 0.0, 0.5614], ["N", 0.1667, 0.3333, 0.5614], ["N", 0.3333, 0.6667, 0.5614], ["N", 0.3333, 0.1667, 0.5614], ["N", 0.5, 0.5, 0.5614], ["N", 0.6667, 0.8333, 0.5614], ["N", 0.5, 0.0, 0.5614], ["N", 0.6667, 0.3333, 0.5614], ["N", 0.8333, 0.6667, 0.5614], ["N", 0.8333, 0.1667, 0.5614], ["Ga", 0.0, 0.5, 0.5171], ["Ga", 0.1667, 0.8333, 0.5171], ["Ga", 0.0, 0.0, 0.5171], ["Ga", 0.1667, 0.3333, 0.5171], ["Ga", 0.3333, 0.6667, 0.5171], ["Ga", 0.3333, 0.1667, 0.5171], ["Ga", 0.5, 0.5, 0.5171], ["Ga", 0.6667, 0.8333, 0.5171], ["Ga", 0.5, 0.0, 0.5171], ["Ga", 0.6667, 0.3333, 0.5171], ["Ga", 0.8333, 0.6667, 0.5171], ["Ga", 0.8333, 0.1667, 0.5171], ["N", 0.1667, 0.6667, 0.5027], ["N", 0.3333, 1.0, 0.5027], ["N", 0.1667, 0.1667, 0.5027], ["N", 0.3333, 0.5, 0.5027], ["N", 0.5, 0.8333, 0.5027], ["N", 0.5, 0.3333, 0.5027], ["N", 0.6667, 0.6667, 0.5027], ["N", 0.8333, 1.0, 0.5027], ["N", 0.6667, 0.1667, 0.5027], ["N", 0.8333, 0.5, 0.5027], ["N", 0.0, 0.8333, 0.5027], ["N", 1.0, 0.3333, 0.5027], ["Ga", 0.1667, 0.6667, 0.4584], ["Ga", 0.3333, 1.0, 0.4584], ["Ga", 0.1667, 0.1667, 0.4584], ["Ga", 0.3333, 0.5, 0.4584], ["Ga", 0.5, 0.8333, 0.4584], ["Ga", 0.5, 0.3333, 0.4584], ["Ga", 0.6667, 0.6667, 0.4584], ["Ga", 0.8333, 1.0, 0.4584], ["Ga", 0.6667, 0.1667, 0.4584], ["Ga", 0.8333, 0.5, 0.4584], ["Ga", 0.0, 0.8333, 0.4584], ["Ga", 1.0, 0.3333, 0.4584], ["N", 0.0, 0.5, 0.4439], ["N", 0.1667, 0.8333, 0.4439], ["N", 0.0, 0.0, 0.4439], ["N", 0.1667, 0.3333, 0.4439], ["N", 0.3333, 0.6667, 0.4439], ["N", 0.3333, 0.1667, 0.4439], ["N", 0.5, 0.5, 0.4439], ["N", 0.6667, 0.8333, 0.4439], ["N", 0.5, 0.0, 0.4439], ["N", 0.6667, 0.3333, 0.4439], ["N", 0.8333, 0.6667, 0.4439], ["N", 0.8333, 0.1667, 0.4439], ["Ga", 0.0, 0.5, 0.3996], ["Ga", 0.1667, 0.8333, 0.3996], ["Ga", 0.0, 0.0, 0.3996], ["Ga", 0.1667, 0.3333, 0.3996], ["Ga", 0.3333, 0.6667, 0.3996], ["Ga", 0.3333, 0.1667, 0.3996], ["Ga", 0.5, 0.5, 0.3996], ["Ga", 0.6667, 0.8333, 0.3996], ["Ga", 0.5, 0.0, 0.3996], ["Ga", 0.6667, 0.3333, 0.3996], ["Ga", 0.8333, 0.6667, 0.3996], ["Ga", 0.8333, 0.1667, 0.3996], ["N", 0.1667, 0.6667, 0.3852], ["N", 0.3333, 1.0, 0.3852], ["N", 0.1667, 0.1667, 0.3852], ["N", 0.3333, 0.5, 0.3852], ["N", 0.5, 0.8333, 0.3852], ["N", 0.5, 0.3333, 0.3852], ["N", 0.6667, 0.6667, 0.3852], ["N", 0.8333, 1.0, 0.3852], ["N", 0.6667, 0.1667, 0.3852], ["N", 0.8333, 0.5, 0.3852], ["N", 0.0, 0.8333, 0.3852], ["N", 1.0, 0.3333, 0.3852], ["H", 0.3333, 1.0, 0.3621], ["H", 0.1667, 0.1667, 0.3621], ["H", 0.3333, 0.5, 0.3621], ["H", 0.5, 0.8333, 0.3621], ["H", 0.6667, 0.6667, 0.3621], ["H", 0.6667, 0.1667, 0.3621], ["H", 0.8333, 0.5, 0.3621], ["H", 0.0, 0.8333, 0.3621], ["H", 1.0, 0.3333, 0.3621], ["Ga", 0.9996, 0.5016, 0.0022], ["Ga", 0.1718, 0.8367, 0.998], ["Ga", 0.0017, 0.9993, 0.9987], ["Ga", 0.1625, 0.3287, 0.001], ["Ga", 0.3345, 0.6663, 0.9995], ["Ga", 0.3343, 0.1679, 0.0001], ["Ga", 0.5008, 0.4972, 0.0002], ["Ga", 0.6657, 0.8288, 0.9994], ["Ga", 0.4955, 0.9958, 0.9998], ["Ga", 0.6659, 0.3292, 0.0024], ["Ga", 0.832, 0.6639, 0.0008], ["Ga", 0.8326, 0.1639, 0.0016], ["N", 0.1706, 0.6694, 0.0146], ["N", 0.3345, 0.0013, 0.0147], ["N", 0.1649, 0.1649, 0.0148], ["N", 0.3324, 0.4974, 0.0135], ["N", 0.5, 0.8308, 0.0144], ["N", 0.4993, 0.3326, 0.0153], ["N", 0.6665, 0.665, 0.0147], ["N", 0.8337, 0.9955, 0.0141], ["N", 0.6643, 0.1603, 0.0148], ["N", 0.8328, 0.499, 0.0158], ["N", 0.0009, 0.8325, 0.0134], ["N", 0.9971, 0.3324, 0.0152], ["Ga", 0.168, 0.6682, 0.0585], ["Ga", 0.3334, 0.0, 0.0585], ["Ga", 0.1663, 0.1661, 0.0586], ["Ga", 0.3333, 0.4999, 0.0583], ["Ga", 0.5, 0.8331, 0.0584], ["Ga", 0.4993, 0.3332, 0.059], ["Ga", 0.6668, 0.6667, 0.0587], ["Ga", 0.8336, 0.9987, 0.0584], ["Ga", 0.6659, 0.1652, 0.0589], ["Ga", 0.8334, 0.5003, 0.0593], ["Ga", 0.0007, 0.8337, 0.0579], ["Ga", 0.9996, 0.3333, 0.0591], ["N", 0.0, 0.5, 0.0732], ["N", 0.1667, 0.8333, 0.0732], ["N", 0.0, 0.0, 0.0732], ["N", 0.1667, 0.3333, 0.0732], ["N", 0.3333, 0.6667, 0.0732], ["N", 0.3333, 0.1667, 0.0732], ["N", 0.5, 0.5, 0.0732], ["N", 0.6667, 0.8333, 0.0732], ["N", 0.5, 0.0, 0.0732], ["N", 0.6667, 0.3333, 0.0732], ["N", 0.8333, 0.6667, 0.0732], ["N", 0.8333, 0.1667, 0.0732], ["Ga", 0.0, 0.5, 0.1175], ["Ga", 0.1667, 0.8333, 0.1175], ["Ga", 0.0, 0.0, 0.1175], ["Ga", 0.1667, 0.3333, 0.1175], ["Ga", 0.3333, 0.6667, 0.1175], ["Ga", 0.3333, 0.1667, 0.1175], ["Ga", 0.5, 0.5, 0.1175], ["Ga", 0.6667, 0.8333, 0.1175], ["Ga", 0.5, 0.0, 0.1175], ["Ga", 0.6667, 0.3333, 0.1175], ["Ga", 0.8333, 0.6667, 0.1175], ["Ga", 0.8333, 0.1667, 0.1175], ["N", 0.1667, 0.6667, 0.132], ["N", 0.3333, 1.0, 0.132], ["N", 0.1667, 0.1667, 0.132], ["N", 0.3333, 0.5, 0.132], ["N", 0.5, 0.8333, 0.132], ["N", 0.5, 0.3333, 0.132], ["N", 0.6667, 0.6667, 0.132], ["N", 0.8333, 1.0, 0.132], ["N", 0.6667, 0.1667, 0.132], ["N", 0.8333, 0.5, 0.132], ["N", 0.0, 0.8333, 0.132], ["N", 1.0, 0.3333, 0.132], ["Ga", 0.1667, 0.6667, 0.1762], ["Ga", 0.3333, 1.0, 0.1762], ["Ga", 0.1667, 0.1667, 0.1762], ["Ga", 0.3333, 0.5, 0.1762], ["Ga", 0.5, 0.8333, 0.1762], ["Ga", 0.5, 0.3333, 0.1762], ["Ga", 0.6667, 0.6667, 0.1762], ["Ga", 0.8333, 1.0, 0.1762], ["Ga", 0.6667, 0.1667, 0.1762], ["Ga", 0.8333, 0.5, 0.1762], ["Ga", 0.0, 0.8333, 0.1762], ["Ga", 1.0, 0.3333, 0.1762], ["N", 0.0, 0.5, 0.1907], ["N", 0.1667, 0.8333, 0.1907], ["N", 0.0, 0.0, 0.1907], ["N", 0.1667, 0.3333, 0.1907], ["N", 0.3333, 0.6667, 0.1907], ["N", 0.3333, 0.1667, 0.1907], ["N", 0.5, 0.5, 0.1907], ["N", 0.6667, 0.8333, 0.1907], ["N", 0.5, 0.0, 0.1907], ["N", 0.6667, 0.3333, 0.1907], ["N", 0.8333, 0.6667, 0.1907], ["N", 0.8333, 0.1667, 0.1907], ["Ga", 0.0, 0.5, 0.235], ["Ga", 0.1667, 0.8333, 0.235], ["Ga", 0.0, 0.0, 0.235], ["Ga", 0.1667, 0.3333, 0.235], ["Ga", 0.3333, 0.6667, 0.235], ["Ga", 0.3333, 0.1667, 0.235], ["Ga", 0.5, 0.5, 0.235], ["Ga", 0.6667, 0.8333, 0.235], ["Ga", 0.5, 0.0, 0.235], ["Ga", 0.6667, 0.3333, 0.235], ["Ga", 0.8333, 0.6667, 0.235], ["Ga", 0.8333, 0.1667, 0.235], ["N", 0.1667, 0.6667, 0.2495], ["N", 0.3333, 1.0, 0.2495], ["N", 0.1667, 0.1667, 0.2495], ["N", 0.3333, 0.5, 0.2495], ["N", 0.5, 0.8333, 0.2495], ["N", 0.5, 0.3333, 0.2495], ["N", 0.6667, 0.6667, 0.2495], ["N", 0.8333, 1.0, 0.2495], ["N", 0.6667, 0.1667, 0.2495], ["N", 0.8333, 0.5, 0.2495], ["N", 0.0, 0.8333, 0.2495], ["N", 1.0, 0.3333, 0.2495], ["H", 0.3333, 1.0, 0.2725], ["H", 0.1667, 0.1667, 0.2725], ["H", 0.3333, 0.5, 0.2725], ["H", 0.5, 0.8333, 0.2725], ["H", 0.6667, 0.6667, 0.2725], ["H", 0.6667, 0.1667, 0.2725], ["H", 0.8333, 0.5, 0.2725], ["H", 0.0, 0.8333, 0.2725], ["H", 1.0, 0.3333, 0.2725], ["N", 0.8158, 0.2351, 0.8447], ["O", 0.8117, 0.4633, 0.7275], ["O", 0.0077, 0.503, 0.6773], ["O", 0.5588, 0.3229, 0.9018], ["O", 0.662, 0.3265, 0.9618], ["O", 0.7546, 0.4135, 0.7918], ["Hf", 0.5912, 0.7112, 0.8053], ["O", 0.3712, 0.3641, 0.8576], ["O", 0.4156, 0.857, 0.7865], ["O", 0.3784, 0.6436, 0.8295], ["O", 0.1453, 0.1651, 0.9043], ["O", 0.2219, 0.826, 0.822], ["Hf", 0.5052, 0.648, 0.929], ["O", 0.9542, 0.35, 0.7285], ["O", 0.593, 0.1501, 0.7303], ["Hf", 0.9274, 0.4732, 0.7663], ["Ti", 0.5862, 0.9585, 0.7614], ["O", 0.1564, 0.5773, 0.7804], ["Hf", 0.2489, 0.4917, 0.8033], ["Hf", 0.3557, 0.3902, 0.7489], ["O", 0.6857, 0.8579, 0.6772], ["O", 0.6635, 0.8663, 0.774], ["O", 0.1536, 0.6547, 0.9126], ["Hf", 0.6661, 0.4627, 0.9353], ["O", 0.2884, 0.3214, 0.7929], ["Hf", 0.5246, 0.6945, 0.7038], ["O", 0.1576, 0.352, 0.6758], ["Ti", 0.5156, 0.1449, 0.8859], ["Hf", 0.3328, 0.8515, 0.7025], ["N", 0.6564, 0.1284, 0.9011], ["N", 0.1778, 0.8497, 0.9553], ["O", 0.1253, 0.3222, 0.9597], ["O", 0.8947, 0.0409, 0.8421], ["Hf", 0.5855, 0.4585, 0.8651], ["O", 0.6697, 0.3375, 0.6774], ["Hf", 0.3312, 0.2175, 0.8235], ["O", 0.0186, 0.5276, 0.9609], ["O", 0.8257, 0.1351, 0.9598], ["Hf", 0.7256, 0.0339, 0.8643], ["N", 0.2902, 0.9429, 0.7401], ["O", 0.5099, 0.2495, 0.8474], ["O", 0.7829, 0.0919, 0.731], ["Hf", 0.1506, 0.4709, 0.707], ["O", 0.7615, 0.456, 0.8505], ["Hf", 0.1909, 0.0304, 0.9318], ["O", 0.4489, 0.1793, 0.7931], ["Hf", 0.3329, 0.8385, 0.9229], ["O", 0.2698, 0.1774, 0.7365], ["Ti", 0.9552, 0.2175, 0.8209], ["O", 0.6462, 0.8162, 0.9574], ["Hf", 0.1985, 0.3409, 0.8795], ["O", 0.9508, 0.7662, 0.8406], ["O", 0.3169, 0.8279, 0.8745], ["O", 0.9817, 0.7711, 0.7272], ["Ti", 0.0145, 0.6769, 0.6974], ["O", 0.8277, 0.6441, 0.9585], ["O", 0.6554, 0.6601, 0.7265], ["Hf", 0.4133, 0.8451, 0.834], ["O", 0.942, 0.3085, 0.7855], ["O", 0.8469, 0.5068, 0.91], ["Hf", 0.6577, 0.9964, 0.9351], ["O", 0.8156, 0.0148, 0.905], ["O", 0.6546, 0.1075, 0.7879], ["O", 0.8404, 0.6391, 0.6761], ["O", 0.5247, 0.5117, 0.9582], ["O", 0.536, 0.5344, 0.676], ["Hf", 0.9783, 0.9418, 0.8151], ["Hf", 0.1501, 0.4896, 0.9351], ["O", 0.019, 0.0181, 0.9561], ["O", 0.4942, 0.8397, 0.7257], ["O", 0.9745, 0.0489, 0.7292], ["O", 0.3559, 0.0294, 0.9086], ["O", 0.1649, 0.0559, 0.8375], ["O", 0.9793, 0.1036, 0.7882], ["O", 0.5083, 0.8218, 0.9103], ["Hf", 0.4352, 0.1549, 0.7486], ["O", 0.3195, 0.1669, 0.9595], ["Hf", 0.9826, 0.1566, 0.9301], ["O", 0.5201, 0.3682, 0.7347], ["Hf", 0.0008, 0.6826, 0.9344], ["N", 0.1566, 0.8224, 0.677], ["O", 0.5428, 0.0459, 0.8482], ["Hf", 0.895, 0.4045, 0.8764], ["N", 0.9746, 0.6552, 0.7869], ["Ti", 0.9638, 0.1915, 0.7529], ["O", 0.4365, 0.5673, 0.7783], ["O", 0.6159, 0.5599, 0.826], ["Hf", 0.1123, 0.764, 0.8624], ["Hf", 0.7634, 0.263, 0.7068], ["O", 0.063, 0.8341, 0.9015], ["O", 0.3417, 0.6793, 0.6774], ["Hf", 0.1056, 0.9704, 0.7368], ["Ti", 0.8316, 0.616, 0.8128], ["O", 0.4857, 0.9669, 0.9578], ["O", 0.3361, 0.6541, 0.9564], ["N", 0.0232, 0.3383, 0.9033], ["N", 0.1222, 0.3479, 0.8373], ["O", 0.8007, 0.7657, 0.799], ["O", 0.6134, 0.5884, 0.9013], ["O", 0.8244, 0.1591, 0.6752], ["O", 0.3165, 0.5048, 0.9076], ["O", 0.042, 0.5658, 0.8567], ["Hf", 0.675, 0.5128, 0.706], ["Hf", 0.1932, 0.786, 0.7768], ["O", 0.1511, 0.6562, 0.724], ["O", 0.612, 0.856, 0.8388], ["O", 0.9772, 0.0118, 0.6739], ["O", 0.4665, 0.9964, 0.6753], ["Ti", 0.8438, 0.0157, 0.6959], ["Hf", 0.6549, 0.2398, 0.8175], ["O", 0.1482, 0.3337, 0.7444], ["O", 0.3522, 0.53, 0.7208], ["O", 0.1013, 0.9354, 0.7802]]}, "definitions": "The barrier for holes is the channel's valence edge less the insulator's, and that for electrons is the insulator's conduction edge less the channel's. By our own rule, the glass's valence edge passes over one filled level for every 20 anions, which in oxides usually puts it 0.2 to 0.7 eV under the highest, and with nitrogen can put it further. Its conduction edge passes over up to as many empty levels that are spread over fewer than ten atoms.", "run_times": ["r²SCAN and HSE06 on the channel's crystal (4 atoms): 11 s on 16 vCPUs (Intel Xeon).", "melt, quench and vibrations of the glass with PET-MAD, 6 runs (102 atoms): 1,681 to 1,885 s each on 4 vCPUs (AMD EPYC).", "r²SCAN relaxation of the glass in the DFT code, 6 runs (102 atoms): 253 to 744 s each on 16 vCPUs (AMD EPYC, Intel Xeon).", "levels of the glass in the DFT code, once with HSE06 and twice with dielectric-dependent PBE0, 6 runs (102 atoms): 489 to 1,122 s each on 16 vCPUs (AMD EPYC, Intel Xeon).", "melt and quench of the insulator on the channel with PET-MAD, 10 runs (281 atoms): 656 to 2,277 s each on 16 vCPUs (AMD EPYC, Intel Xeon).", "r²SCAN relaxation of the stack in the DFT code, 10 runs (371 atoms): 408 to 993 s each on 16 vCPUs (AMD EPYC, Intel Xeon)."]}